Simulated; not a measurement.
{"step": "RhCl(CO)* → RhCl* + CO*", "face": "Rh(100)", "about": "Part of a network of reactions for the thermal atomic layer deposition of Rh on itself. The slab was cut from the crystal at rev-vdW-DF2's lattice (a = 3.811 Å), and is 7.6 Å thick, with its lowest 60% of atoms held. In rev-vdW-DF2 its surface energy is 14% above that of the lowest face that was tried, (111). In rev-vdW-DF2's tests of this slab with Cl, CO and an adatom, a finer k-mesh than the energies' moved an energy of adsorption by up to 0.01 eV (0.6%), a wider cell (where the site was the same) by 0.007 eV (0.4%), and more held layers by 0.02 eV (1.1%), where the percentages are of those energies' mean size.", "method": "Plane-wave PAW DFT in our DFT code. rev-vdW-DF2 made the structures and vibrations, from starts that learned potentials proposed, and r²SCAN+rVV10, optB88-vdW and RPBE are single points on those structures. optB88-vdW is close kin to rev-vdW-DF2, so their agreement shows little, and RPBE has no dispersion, so it binds large fragments too weakly. A star marks what is adsorbed. Each fragment is alone in its cell on a clean face, where a film that grows is crowded and rough. Energies are electronic, with no zero-point energy unless they say so. The slab is Rh80, with its lowest 48 atoms held, in a cell of 1.16 nm² by 25 Å, with a dipole correction. Its k-mesh is 2×2 shifted for structures and 3×3 for energies, which are extrapolated from a Gaussian smearing of 0.2 eV. Each energy had a search for lower electronic states. rev-vdW-DF2's also tested for a magnet, and the other methods have spin only where it found one. Wavenumbers are with the slab held still, so by the reduced mass the stretch of a bond to one of its atoms is too low, by up to about half where that atom is much the lighter. Reactants and products are each at their lowest found, and apart, from runs that aren't among those timed here. Atoms count as bonded within 1.22 times the sum of their covalent radii plus 0.1 Å, and hollows of different stacking aren't told apart.", "search": "The learned potential PET-MAD began 18 scans and 40 guesses with the bonds half made, and refined the lowest, which it also tried at 24 other places. Another learned potential climbed from 32 copies of the lowest tops. DFT tried 4 of the lowest paths, and a lower one may exist. Moves between sites and conformers are taken to be faster than the step. One calculator jumped between all these structures, which is the likely cause of any warning on its trajectory's energy.", "known_errors": ["Against 15 barriers of small molecules on Ru, Rh, Ir and NiAl, derived from measurements (three are those of functionals that match molecular beams, one of them RPBE), the mean absolute error was 0.41 eV (46% of the mean size) in rev-vdW-DF2, 0.50 (55%) in r²SCAN+rVV10, 0.35 (39%) in optB88-vdW and 0.16 (18%) in RPBE. On average rev-vdW-DF2 put the 7 from the gas 0.56 eV (77%) too low, the 5 splittings on the surface 0.29 eV (31%) too low and the 3 recombinations 0.28 eV (22%) too high. In rev-vdW-DF2, 29 differences between them of over 0.2 eV (0.87 on average) were 58% off, and 86% had the right sign. So rev-vdW-DF2 missed our pass mark (0.2 eV and 25%, with differences under 50% off and 85% right in sign). RPBE met it. Trends between faces are barely tested. No measured case had a halogen, a precursor or a large ligand, or was on Mo or a silicide.", "In all 26 whole reactions that were checked against tabulated enthalpies (of metal halides, carbonyls and RuO₄), all four methods put the way from the gaseous precursor to the film too far uphill, by a mean 1.6 to 1.9 eV a molecule (47% to 57% of the mean size). Their spread doesn't show this error, and how it's shared among the steps is unknown.", "A random 162 steps were searched again on PET-MAD alone, about three times as hard and from another seed. In rev-vdW-DF2 its top was over 0.1 eV lower (about 14% of a typical barrier) in 24, and that much higher in 11. Only 10 of the lower ones were converged saddles that lead to the products, and those were at most 0.5 eV lower.", "As a test of the program alone, VASP made r²SCAN+rVV10 single points on the same structures for 1099 steps of smaller fragments without spin. Its barriers differed from our DFT code's by a mean 0.004 eV (0.6% of their mean size), and by at most 0.03."], "outcome": "The top is a saddle that was converged on DFT's forces, with a negative curvature along its mode. DFT relaxations from its two sides gave the structures before and after it. Those could stop at 0.05 eV/Å, so either may be a shelf and no true minimum.", "top_above_the_reactants_eV": {"rev-vdW-DF2": 0.39, "r²SCAN+rVV10": 0.36, "optB88-vdW": 0.39, "RPBE": 0.41, "range": "0.05 eV, 13% of their mean size (0.03 eV without RPBE)"}, "reaction_energy_eV": {"rev-vdW-DF2": 0.1, "r²SCAN+rVV10": 0.17, "optB88-vdW": 0.09, "RPBE": -0.09, "range": "0.26 eV, 231% of their mean size (0.08 eV without RPBE)", "signs": "differ, but only by RPBE's"}, "rates": {"about": "By transition-state theory, at kT/h over the highest in free energy of the top and the two sides, with no tunnelling, diffusion or count of equivalent paths. Where two fragments meet, a constant is per site, and is to be multiplied by both coverages. The adsorbate's atoms vibrate harmonically on a rigid slab, with imaginary modes and those under 50 cm⁻¹ raised to that, which understates the entropy of what is loosely bound.", "°C": [200, 300, 400], "forward": {"rev-vdW-DF2_zero_point_change_to_the_top_eV": -0.02, "rev-vdW-DF2_prefactor_over_the_top_at_300_°C_per_s": "6.0e+12", "log10_rate_constant_per_s": {"rev-vdW-DF2": [8.7, 9.5, 10.0], "r²SCAN+rVV10": [9.1, 9.8, 10.3], "optB88-vdW": [8.8, 9.5, 10.0], "RPBE": [8.5, 9.3, 9.8], "range": [0.6, 0.5, 0.5], "range_without_RPBE": [0.4, 0.3, 0.3]}}, "backward": {"rev-vdW-DF2_zero_point_change_to_the_top_eV": -0.01, "rev-vdW-DF2_prefactor_over_the_top_at_300_°C_per_s": "3.1e+12", "log10_rate_constant_per_s": {"rev-vdW-DF2": [9.5, 10.0, 10.4], "r²SCAN+rVV10": [10.6, 11.0, 11.2], "optB88-vdW": [9.5, 10.0, 10.4], "RPBE": [7.2, 8.2, 8.8], "range": [3.4, 2.8, 2.4], "range_without_RPBE": [1.1, 1.0, 0.8]}}}, "in_rev-vdW-DF2": {"apart": {"RhCl(CO)*": "Rh to 4 Rh; C to 1 Rh; Cl to 1 Rh", "RhCl*": "Rh to 4 Rh", "CO*": "C to 2 Rh"}, "along_the_path": {"before": {"eV_against_the_top_on_the_structures_mesh": -0.38, "parting_Rh1–C2_Å": 1.97, "bonded": "Rh to 4 Rh; C to 1 Rh; Cl to 1 Rh"}, "top": {"eV_against_the_top_on_the_structures_mesh": 0.0, "parting_Rh1–C2_Å": 2.72, "bonded": "Rh to 4 Rh; C to 1 Rh; Cl to 1 Rh"}, "after": {"eV_against_the_top_on_the_structures_mesh": -0.16, "parting_Rh1–C2_Å": 3.17, "bonded": "Rh to 4 Rh; C to 2 Rh; Cl to 1 Rh"}}, "at_the_top": {"bonds_to_the_slab_Å": {"Rh1–Rh(s)": [2.54, 2.56, 2.57, 2.6], "C2–Rh(s)": [1.86], "Cl4–Rh(s)": [2.39]}, "own_bonds_Å": {"C2–O3": 1.17, "Rh1–Cl4": 2.34}, "bader_charge_e": -0.43, "bader_charges_e": {"Rh1": 0.19, "C2": 0.86, "O3": -1.09, "Cl4": -0.39}, "work_function_eV": {"clean": 5.37, "with_it": 5.46}, "d_band_centre_of_the_bonded_atoms_when_clean_eV": -1.69, "largest_move_of_a_slab_atom_Å": 0.21, "wavenumbers_cm-1": "141i 41 45 97 106 153 169 201 276 347 425 1903", "structure_Å": "Rh1 0.00 0.00 1.75; C2 1.47 -2.28 1.83; O3 1.51 -2.66 2.93; Cl4 -1.52 1.63 2.46; Rh(s) -1.30 -1.38 0.05; Rh(s) -1.36 1.39 0.09; Rh(s) 1.50 -1.43 0.18; Rh(s) 1.41 1.31 0.05"}}, "run_times": ["a search for a fragment's poses with the learned potential PET-MAD (84 atoms): 1,311 s on 16 vCPUs (Intel Xeon).", "a search for a step's saddles with the learned potential PET-MAD (84 atoms): 1,465 s on 16 vCPUs (Intel Xeon).", "rev-vdW-DF2 search for a saddle and its ends in our DFT code, with the learned potential PET-MAD choosing the steps, 2 runs (84 atoms): 1,034 to 1,040 s each on 16 vCPUs (AMD EPYC, Intel Xeon).", "rev-vdW-DF2 relaxation of a slab in our DFT code (80 atoms): 67 s on 16 vCPUs (Intel Xeon).", "rev-vdW-DF2 single point on a slab in our DFT code, with a search for lower electronic states, 3 runs (80 to 84 atoms): 36 to 509 s each on 16 vCPUs (AMD EPYC).", "r²SCAN+rVV10 single point on a slab in our DFT code, with a search for lower electronic states, 2 runs (80 to 84 atoms): 157 to 488 s each on 16 vCPUs (AMD EPYC, Intel Xeon).", "optB88-vdW single point on a slab in our DFT code, with a search for lower electronic states, 2 runs (80 to 84 atoms): 59 to 129 s each on 16 vCPUs (AMD EPYC, Intel Xeon).", "RPBE single point on a slab in our DFT code, with a search for lower electronic states, 2 runs (80 to 84 atoms): 53 to 153 s each on 16 vCPUs (AMD EPYC, Intel Xeon).", "searches for saddles and their ends with a learned potential, and not DFT (84 atoms): 36 s on one shared H100.", "rev-vdW-DF2 force constants of an adsorbate by finite differences in our DFT code (84 atoms): 1,356 s on 16 vCPUs (Intel Xeon)."]}